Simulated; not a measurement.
{"formula": "Ba2BiMnS5", "space_group": "Cmc2_1", "property": "band gap", "method": {"name": "HSE06, without phonons or spin–orbit coupling, but for the values that name the coupling", "program": "dft", "known_error": "In our tests on 44 magnetic insulators of 3d metals, HSE06 missed the measured gap, mostly an edge of absorption, by 0.7 eV on average, and was usually too wide."}, "notes": ["Whether the gap is direct is judged in the zone of the magnetic cell, which is twice as large as the crystal's primitive cell and folds its bands.", "HSE06 can hold up moments and open a false gap in a compound that is really a metal, as many with one d electron or a mixed valence are.", "That is with the moments along c, and is only an estimate, since a magnet's band edges may be other states in the two methods.", "The remaining notes are on the crystal's structure and ground state.", "r²SCAN+rVV10 can choose the wrong magnetic order, or give one to a crystal that really has none."], "caution": "The crystal's structure or ground state is in some doubt; see the notes after the results.", "values": {"band_gap_eV": 0.63, "gap_type": "indirect", "least_direct_gap_eV": 0.79, "band_gap_with_spin_orbit_eV": 0.62}, "structure": {"cell": {"a": 4.206, "b": 17.775, "c": 12.738}, "sites": [["Ba", "4a", 0, 0.1173, 0], ["Ba", "4a", 0, 0.1327, 0.3562], ["Bi", "4a", 0, 0.1993, 0.6603], ["Mn", "4a", 0, 0.4523, 0.2642], ["S", "4a", 0, 0.0198, 0.6947], ["S", "4a", 0, 0.2971, 0.0168], ["S", "4a", 0, 0.3232, 0.3167], ["S", "4a", 0, 0.3437, 0.6764], ["S", "4a", 0, 0.4932, 0.9206]], "relaxed_in": "r²SCAN+rVV10", "starting_structure": "a calculated one from the Alexandria database"}, "ground_state": {"method": "r²SCAN+rVV10", "program": "dft", "energy_above_hull_meV_per_atom": 43, "band_gap_eV": 0.16, "band_gap_with_spin_orbit_eV": 0.15, "magnetic_order": "antiferromagnetic"}, "notes_on_the_results": {"notes": ["The gap with spin–orbit coupling is HSE06's, less the 0.01 eV that the coupling takes from the gap in r²SCAN+rVV10 on this structure.", "The coupling changes the ground state's gap, and its direct gaps on average, by so little that the bands are taken not to be inverted by it.", "The remaining notes are on the crystal's structure and ground state.", "Against the structure on which the magnetic orders were first compared, the lowest one's relaxation shifts atoms by up to 0.09 Å.", "The ground state's band edges weren't searched for again with spin–orbit coupling, so its gap with that may be too wide."]}, "run_times": {"this_property": ["HSE06 single point with band energies, 2 runs (36 atoms, 6 k-points, spin-polarised): 2.9 min (bands at 8 k-points) and 4.6 min (bands at 9 k-points) on 32 vCPUs (AMD EPYC).", "PBEsol+U single point, 2 runs (36 atoms, 4 k-points, spin-polarised): 17 to 29 s each on 4 vCPUs (AMD EPYC).", "PBEsol+U search for the lowest filling of the orbitals (36 atoms, 4 k-points, spin-polarised, light settings): 1.8 min on 4 vCPUs (AMD EPYC).", "HSE06 single point with band energies (36 atoms, 6 k-points, bands at 8 k-points, spin-polarised): 18 min on 32 vCPUs (AMD EPYC).", "Together these used 14 vCPU-hours."]}}